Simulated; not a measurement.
{"formula": "Hg2PdF4", "space_group": "Immm", "property": "spin–orbit splittings at the band edges", "method": {"name": "r²SCAN with spin–orbit coupling", "program": "dft", "known_error": "In our tests on 11 semiconductors with no atom heavier than tellurium, r²SCAN's split-off energies were typically 5% under the measured ones (in Carrier and Wei, arXiv:cond-mat/0403409), while its gaps are usually too narrow, and its spin splittings have had only one test against measurement (Sakano et al., arXiv:1205.3005)."}, "notes": ["The bands, and so the gap, were made self-consistent with spin–orbit coupling, with no atom moved.", "The crystal has an inversion, which with time reversal keeps every level twofold, so no band's spins are split.", "Coordinates of k are in the reciprocal axes of the conventional cell.", "The remaining notes are on the crystal's structure and ground state.", "In our tests on compounds of Rh, Ir, Pd, Pt or Au with oxygen or a halogen, the gap in r²SCAN+rVV10 was typically 30 to 50% narrower than HSE06's, which may itself be too wide."], "values": {"r²SCAN_gap_without_the_coupling_eV": 1.67, "r²SCAN_gap_with_the_coupling_eV": 1.65, "valence_top_at": "zone-boundary point k = (0, 0, 1)", "conduction_bottom_at": "zone-boundary point k = (0, 0.5, 0.5)", "valence_spin_splitting_meV": 0, "valence_spin_splitting_coefficient_α_eV_Å": 0, "conduction_spin_splitting_meV": 0, "conduction_spin_splitting_coefficient_α_eV_Å": 0}, "structure": {"cell": {"a": 4.505, "b": 5.653, "c": 9.465}, "sites": [["Hg", "4i", 0, 0, 0.3658], ["Pd", "2a", 0, 0, 0], ["F", "8l", 0, 0.2289, 0.1567]], "relaxed_in": "r²SCAN+rVV10", "starting_structure": "a calculated one, made by putting other elements into a structure from the Materials Project or the Crystallography Open Database and relaxing it with the learned potential PET-OMat"}, "ground_state": {"method": "r²SCAN+rVV10", "program": "dft", "energy_above_hull_meV_per_atom": 74, "magnetic_order": "none"}, "notes_on_the_results": {"notes": ["Without the coupling, neither edge is a threefold level that lies clear of the other bands, so no split-off energy is given."]}, "run_times": {"this_property": ["r²SCAN single point, 2 runs (7 atoms): 6 s (75 k-points) and 10 s (300 k-points) on 4 vCPUs (Intel Xeon).", "r²SCAN single point with band energies, 2 runs (7 atoms, 75 k-points): 6 s (bands at 18 k-points) and 12 s (bands at 101 k-points) on 4 vCPUs (Intel Xeon).", "r²SCAN+SOC single point with band energies (7 atoms, 75 k-points, with a search for the band edges over many further k-points): 9 s on 16 vCPUs (Intel Xeon).", "Together these used 4.7 vCPU-minutes."]}}